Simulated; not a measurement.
{"material": "amorphous Si₄₈Sr₄₇Ti₅ oxynitride with 39% N", "family": "silicate, aluminate and oxynitride glasses", "design": {"Al": 0, "Mg": 0, "Sr": 47, "La": 0, "Y": 0, "Sc": 0, "Ta": 0, "Ti": 5, "nitrogen": 39}, "nominal_atomic_percent": {"Si": 21.05, "Sr": 20.61, "Ti": 2.19, "O": 34.25, "N": 21.9}, "method": "A learned potential (a NEP fitted to r²SCAN) cooled 16 melts of about 402 atoms from 3777 K at 7 K/ps in LAMMPS. Anions were kept from pairing in the melts, and any percentage of N in the name is of the anions. The densities and neighbours are the potential's, at 300 K, over the 16 that stayed amorphous. The mean coordination counts the anions around a cation, which lie within 2.1 Å of Si, 3.3 Å of Sr and 2.55 Å of Ti, or 0.1 Å more for nitrogen. The neighbours are counted in the same way. The rest are means over small cells, which the potential quenched faster. r²SCAN in the DFT code relaxed the atoms without spin, in a cell whose volume the potential had set, and HSE06 was run on the result. A gap lies between a cell's highest filled and lowest empty levels at Γ, so tail and defect states count. The formation energy is from the elements' crystals and O₂ and N₂ molecules, with no correction. The quench is many orders of magnitude faster than any real melt's, and the glass has no hydrogen or pores, so a deposited film may be denser or lighter. This composition may crystallise, unmix or lose nitrogen when it is really melted.", "check_against_measurements": {"summary": "This method's density was compared with 56 measurements on bulk silicate, aluminate and oxynitride glasses, of which 23 were new after the potential's last refit. It was 4% low on average and 11% low at worst, in the only glass with Ta, and a change between two glasses was off by 3.7% (root mean square). Only one glass had Ti, and every one with nitrogen also had Mg, Sr, Sc, Y or La. The number density is the same quantity over the known mean mass, so it has the same errors. No deposited film was compared, and nor was any gap, formation energy or coordination number.", "properties": {"density": {"bar": "met", "least_change_taken_as_resolved": "8%"}, "number density": {"bar": "met", "least_change_taken_as_resolved": "8%"}}}, "density_g_per_cm3": {"mean": 3.722, "standard_error": 0.007}, "atoms_per_nm3": {"mean": 66.767, "standard_error": 0.123}, "mean_coordination": {"mean": 5.343, "standard_error": 0.015}, "formation_energy_ev_per_atom": {"mean": -2.37, "standard_error": 0.004}, "r2scan_gap_ev": {"mean": 2.689, "standard_error": 0.088}, "hse06_gap_ev": {"mean": 3.677, "standard_error": 0.076}, "each_glass_density_g_per_cm3": [3.72, 3.655, 3.686, 3.725, 3.72, 3.777, 3.715, 3.744, 3.742, 3.692, 3.732, 3.738, 3.69, 3.731, 3.73, 3.75], "neighbours": {"Si": {"O": {"number": 1.914, "distance_angstrom": 1.666}, "N": {"number": 2.084, "distance_angstrom": 1.726}}, "Sr": {"O": {"number": 4.463, "distance_angstrom": 2.658}, "N": {"number": 2.341, "distance_angstrom": 2.819}}, "Ti": {"O": {"number": 2.17, "distance_angstrom": 1.936}, "N": {"number": 2.355, "distance_angstrom": 1.976}}}, "small_cells": {"asked": 6, "relaxed": 6, "with_hse06": 6, "whose_relaxation_ended_early": 0, "with_crystalline_order": 0}, "run_times": ["a learned potential's quench at 7 K/ps in LAMMPS, 4 melts to a run, 4 runs (401 to 402 atoms): 2,554 to 3,685 s each on 4 vCPUs (AMD EPYC).", "a learned potential's quench of 6 small cells in LAMMPS (82 atoms): 161 s on 4 vCPUs (AMD EPYC).", "r²SCAN relaxation, 6 runs (82 atoms): 32 to 178 s each on 16 vCPUs (Intel Xeon).", "r²SCAN single point, 6 runs (82 atoms): 9 to 24 s each on 16 vCPUs (Intel Xeon).", "HSE06 single point, 6 runs (82 atoms): 24 to 58 s each on 16 vCPUs (Intel Xeon)."]}